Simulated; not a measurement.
{"material": "amorphous Ge₃₆Se₆₄", "family": "selector and phase-change alloys", "design": {"base": "Se", "second": "Ge", "second_percent": 36, "third": null, "third_percent": 0, "fourth": null, "fourth_percent": 0}, "nominal_atomic_percent": {"Ge": 36.0, "Se": 64.0}, "method": "One cell of this glass, which learned potentials quenched from the melt and DFT then relaxed. One cell's values scatter about the glass's. The melts were cooled under a load, which was chosen to bring six trial glasses near their measured densities. So fast a quench leaves more disorder than a real glass has, and the composition may really crystallise or unmix. VASP then calculated the cells in r²SCAN+rVV10 at one k-point, without spin. A cell counts as relaxed if no force is over 0.15 eV/Å. A learned potential proposes how the ions follow a strain or a field, and directions in which it slides are pinned. That can leave one cell's modulus a fifth too high. The moduli are Voigt's averages, an upper bound. Neighbours are counted within 0.4 Å of the sum of their covalent radii but not across four-membered rings, and their means are over the atoms. The mean bond length averages each kind of bond's median. The formation energy is from the elements' crystals and molecules, whose runs had their own cutoff and k-meshes, with no correction. The electrons' responses are plain r²SCAN's. The spectrum is of independent electrons on a finer mesh, with the empty bands raised by HSE06's shift. Tauc's line is fitted where α is 100,000 to 400,000 per cm. The index is at 1550 nm, from that spectrum alone. The index leaves out the defects' absorption, below the Tauc gap or under 0.25 eV in r²SCAN. A nearly gapless cell's index can be a fifth from the others'.", "check_against_measurements": {"summary": "Against measurements on chalcogenide films and glasses, this method's mean error, and its root-mean-square error in a change, were: density 3% low and 4% (32 cases, and 1 with no value); Young's modulus 14% low and 20% (32 cases); index 7% high and 11% (18 cases); dielectric constant κ 4% high and 24% (8 cases, and 2 with no value); Tauc gap 22% low and 29% (27 cases). Over amorphous materials of all sorts, they were 1% high and 2% for 50 bond lengths, and 1% high and 13% for 53 coordination numbers. Between like materials the Tauc gap did no better than predicting no change. There were too few cases to judge dielectric constant κ. No formation energy or thermal conductivity was compared.", "properties": {"density": {"bar": "met", "least_change_taken_as_resolved": "10%"}, "Young's modulus": {"bar": "missed, with an error in a change of 20%, against a bar of 13% and 44% for predicting no change", "least_change_taken_as_resolved": "22%"}, "refractive index": {"bar": "missed, with an error in a change of 11%, against a bar of 3.5% and 22% for predicting no change", "least_change_taken_as_resolved": "13%"}, "mean bond length": {"bar": "missed, with an error in a change of 2.7% among films, against a bar of 2% and 22% for predicting no change", "least_change_taken_as_resolved": "4%"}, "mean coordination number": {"bar": "missed, with an error in a change of 13% (15% among films), against a bar of 10% and 69% for predicting no change", "least_change_taken_as_resolved": "17%"}}, "failed": {"Tauc gap, between like materials": "an error in a change of 29%, against a bar of 9% and 24% for predicting no change"}}, "atoms_in_the_cell": {"Ge": 36, "Se": 64}, "density_g_per_cm3": 4.165, "youngs_modulus_gpa": 16.239, "mean_coordination": 2.7, "mean_bond_length_angstrom": 2.384, "formation_energy_ev_per_atom": -0.202, "bulk_modulus_gpa": 12.543, "shear_modulus_gpa": 6.323, "failures": [], "structure_from_the_learned_potential": {"cubic_cell_side_angstrom": 14.446, "positions_angstrom": {"Ge": [[8.388, 2.993, 5.483], [7.032, 5.412, 2.932], [12.711, 4.182, 13.839], [5.249, 8.833, 2.138], [0.407, 10.72, 12.379], [13.815, 1.436, 13.318], [3.206, 4.444, 1.753], [11.117, 5.068, 12.191], [6.594, 11.598, 10.265], [10.789, 8.28, 1.867], [11.12, 14.37, 6.045], [5.596, 3.038, 0.363], [8.416, 9.51, 9.049], [12.311, 10.393, 4.091], [1.925, 8.371, 9.912], [1.886, 0.204, 7.175], [13.651, 7.516, 11.1], [3.116, 12.267, 9.764], [10.168, 8.261, 5.985], [2.063, 6.282, 7.012], [5.111, 0.107, 12.211], [1.965, 3.343, 8.866], [10.924, 9.903, 11.558], [13.328, 6.763, 5.176], [2.86, 10.193, 0.794], [6.455, 12.603, 1.414], [1.602, 12.864, 13.218], [3.794, 3.271, 7.277], [7.788, 0.033, 4.671], [13.813, 13.64, 4.842], [5.263, 3.47, 10.413], [8.47, 10.219, 3.794], [11.83, 13.38, 11.91], [8.182, 4.465, 12.572], [0.287, 4.996, 2.44], [9.716, 12.607, 13.806]], "Se": [[11.608, 6.564, 6.795], [13.22, 5.961, 0.857], [5.143, 12.472, 8.638], [8.76, 13.484, 1.308], [10.273, 8.362, 9.887], [4.686, 0.852, 14.444], [12.093, 12.623, 14.139], [12.917, 13.102, 6.98], [0.873, 7.911, 5.759], [9.298, 7.698, 3.798], [9.42, 6.386, 13.223], [3.548, 7.645, 8.347], [14.171, 8.841, 9.179], [7.889, 2.955, 14.377], [12.011, 2.094, 0.276], [5.743, 4.181, 8.221], [6.023, 13.214, 3.8], [0.424, 1.618, 8.374], [7.281, 5.041, 5.346], [10.634, 10.787, 2.441], [5.149, 3.339, 2.742], [2.908, 10.273, 11.145], [2.204, 6.404, 2.617], [9.767, 3.385, 11.193], [3.17, 4.749, 5.537], [12.101, 11.598, 10.381], [12.17, 0.7, 4.055], [13.534, 4.555, 4.443], [8.023, 8.374, 7.0], [10.707, 1.44, 7.832], [6.464, 9.231, 10.372], [14.231, 11.639, 3.632], [6.258, 5.335, 11.542], [4.221, 4.826, 14.081], [0.65, 9.747, 0.208], [11.454, 10.265, 6.284], [6.426, 1.4, 10.745], [3.37, 12.438, 0.294], [8.742, 1.843, 3.413], [2.973, 3.398, 11.039], [4.13, 0.939, 6.956], [9.362, 12.889, 5.468], [1.523, 0.099, 4.842], [1.429, 7.013, 11.801], [1.354, 2.963, 1.929], [0.245, 3.549, 12.709], [0.809, 0.135, 0.194], [0.549, 5.201, 8.445], [9.611, 14.155, 12.017], [12.351, 5.715, 10.284], [12.436, 8.584, 12.867], [7.306, 9.969, 1.609], [13.004, 8.236, 3.224], [5.411, 7.115, 3.709], [6.213, 12.454, 12.463], [1.505, 12.408, 8.07], [2.816, 14.157, 11.311], [3.528, 10.17, 3.075], [10.384, 3.454, 6.723], [9.14, 10.377, 13.07], [8.65, 11.868, 9.143], [13.38, 0.513, 11.183], [4.372, 8.553, 14.393], [7.16, 1.304, 6.585]]}}, "structure_relaxed_by_dft": {"cubic_cell_side_angstrom": 14.515, "positions_angstrom": {"Ge": [[8.458, 3.095, 5.617], [7.011, 5.541, 3.078], [12.765, 4.259, 13.897], [5.36, 8.913, 2.103], [0.388, 10.593, 12.42], [13.896, 1.52, 13.267], [3.26, 4.334, 1.854], [11.096, 5.088, 12.278], [6.591, 11.794, 10.407], [10.757, 8.38, 1.883], [11.234, 14.449, 6.156], [5.822, 2.875, 0.769], [8.457, 9.727, 9.106], [12.354, 10.44, 4.113], [1.823, 8.347, 9.894], [2.027, 0.091, 6.973], [13.616, 7.502, 11.134], [2.98, 12.201, 9.551], [10.21, 8.347, 6.034], [1.977, 6.177, 7.065], [4.852, 0.253, 12.441], [2.007, 3.165, 8.878], [10.994, 10.044, 11.646], [13.336, 6.767, 5.153], [2.968, 10.285, 0.66], [6.427, 12.955, 1.47], [1.557, 12.802, 12.948], [3.85, 3.224, 7.306], [7.873, 0.109, 4.832], [13.885, 13.731, 4.848], [5.342, 3.34, 10.52], [8.467, 10.351, 3.726], [11.786, 13.6, 11.966], [8.14, 4.473, 12.748], [0.306, 4.981, 2.422], [9.718, 12.754, 13.913]], "Se": [[11.604, 6.575, 6.766], [13.282, 6.012, 0.886], [5.141, 12.466, 8.67], [8.814, 13.605, 1.379], [10.335, 8.57, 9.914], [5.143, 0.663, 0.643], [12.108, 12.898, 14.211], [13.073, 13.159, 7.008], [0.831, 7.841, 5.805], [9.301, 7.823, 3.873], [9.408, 6.444, 13.259], [3.441, 7.6, 8.339], [14.113, 8.785, 9.18], [8.082, 3.113, 0.187], [12.184, 2.152, 0.305], [5.734, 4.179, 8.334], [6.166, 13.289, 3.943], [0.542, 1.38, 8.297], [7.421, 5.188, 5.506], [10.696, 10.906, 2.459], [5.21, 3.504, 3.076], [2.819, 10.248, 11.031], [2.24, 6.362, 2.556], [9.743, 3.348, 11.399], [3.202, 4.751, 5.597], [12.229, 11.752, 10.528], [12.221, 0.756, 4.149], [13.576, 4.562, 4.417], [8.092, 8.505, 7.079], [10.78, 1.457, 7.92], [6.553, 9.394, 10.459], [14.273, 11.692, 3.671], [6.204, 5.275, 11.679], [4.316, 4.447, 14.26], [0.764, 9.687, 0.173], [11.541, 10.326, 6.32], [6.58, 1.436, 11.025], [3.375, 12.498, 14.486], [8.758, 1.933, 3.537], [2.982, 3.243, 11.056], [4.239, 0.936, 6.792], [9.47, 13.002, 5.535], [1.52, 0.138, 4.665], [1.34, 6.988, 11.79], [1.343, 2.911, 1.964], [0.228, 3.675, 12.714], [0.904, 0.117, 14.363], [0.509, 4.994, 8.473], [9.517, 14.223, 12.065], [12.288, 5.718, 10.335], [12.42, 8.572, 12.922], [7.467, 9.857, 1.508], [13.035, 8.272, 3.229], [5.399, 7.286, 3.794], [6.237, 12.618, 12.542], [1.847, 12.244, 7.447], [2.33, 13.968, 10.944], [3.691, 10.398, 2.934], [10.554, 3.461, 6.767], [9.246, 10.482, 13.207], [8.663, 12.071, 9.211], [13.135, 0.809, 11.141], [4.459, 8.555, 14.441], [7.296, 1.377, 6.768]]}}, "run_times": ["melt and quench on a learned NEP in LAMMPS, and an anneal on PET-MAD-S 1.6, 6 runs (100 atoms): 1,339 to 1,362 s each on 4 vCPUs (AMD EPYC).", "r²SCAN+rVV10 relaxation in VASP, 6 runs (100 atoms): 632 to 1,674 s each on 16 vCPUs (AMD EPYC, Intel Xeon).", "r²SCAN response to a field in VASP, 4 runs (100 atoms): 1,299 to 1,549 s each on 16 vCPUs (AMD EPYC).", "r²SCAN+rVV10 force constants in VASP, 4 runs (100 atoms): 442 to 627 s each on 16 vCPUs (AMD EPYC, Intel Xeon).", "r²SCAN+rVV10 elastic constants in VASP, 6 runs (100 atoms): 721 to 1,380 s each on 16 vCPUs (AMD EPYC, Intel Xeon).", "HSE06 levels in VASP, 4 runs (100 atoms): 138 to 206 s each on 16 vCPUs (AMD EPYC).", "r²SCAN optical spectrum in VASP, 4 runs (100 atoms): 346 to 585 s each on 16 vCPUs (AMD EPYC, Intel Xeon)."]}